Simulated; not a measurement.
{"formula": "Na2LiPdF6", "space_group": "P2_1/c", "property": "magnetic ground state among collinear orders", "method": {"name": "r²SCAN", "program": "dft", "known_error": "On insulators without a U in our tests, it told rightly whether a magnet has a net moment or is an antiferromagnet in 124 of 135, missed measured ordered moments by 0.4 μB on average, and gave an order to 9 of 22 that really have none. Its competing phases and elements may have used any of our builds. Put on one zero, their energies agreed within 0.13 meV per atom in nine of ten, but about one magnetic run in fifty ended in another state."}, "notes": ["The moments are spins alone, and a site's is that within a sphere whose radius is about 0.4 of its atom's shortest bond.", "A label such as F1 counts that element's sites, in the structure's order."], "caution": "Some of these results are doubtful; see the notes after them.", "values": {"magnetic_order": "ferromagnetic", "kind_of_order_is_decided_in_this_method": false, "net_moment_μB_per_formula_unit": 1.0, "magnetisation_T": 0.1, "site_moments_μB": {"Pd": 0.61, "F1": 0.12}, "list_of_orders": [{"order": "spins opposed in half of the Pd–Pd pairs at 5.37 Å, none at 5.44 Å and 2/3 at 5.55 Å", "energy_meV_per_magnetic_atom": -0.2}, {"order": "spins opposed in half of the Pd–Pd pairs at 5.37 Å, all at 5.44 Å and 2/3 at 5.55 Å", "energy_meV_per_magnetic_atom": -0.1}, {"order": "parallel spins", "energy_meV_per_magnetic_atom": 0}, {"order": "spins opposed in half of the Pd–Pd pairs at 5.37 Å, all at 5.44 Å and 1/3 at 5.55 Å", "energy_meV_per_magnetic_atom": 0.1}, {"order": "spins opposed in all of the Pd–Pd pairs at 5.37 Å, all at 5.44 Å and none at 5.55 Å", "energy_meV_per_magnetic_atom": 0.1}]}, "structure": {"cell": {"a": 5.436, "b": 5.555, "c": 9.186, "beta": 123.54}, "sites": [["Na", "4e", 0.2145, 0.0612, 0.7388], ["Li", "2a", 0, 0, 0], ["Pd", "2d", 0.5, 0, 0.5], ["F", "4e", 0.1243, 0.2159, 0.4419], ["F", "4e", 0.253, 0.7103, 0.4395], ["F", "4e", 0.3696, 0.0446, 0.2554]], "relaxed_in": "r²SCAN", "starting_structure": "a calculated one from the Alexandria database"}, "ground_state": {"method": "r²SCAN", "program": "dft", "energy_above_hull_meV_per_atom": 18}, "notes_on_the_results": {"notes": ["By their coarse meshes of k-points, the list's energies can be several meV off.", "The lowest orders that were compared lie within 1 meV per magnetic atom of each other, so in this method the crystal would order only below about 10 K, if at all, unless other pairs of spins couple more strongly.", "The magnetic order is undecided, since the lowest states are too close to rank with confidence. One of them has opposed spins and no net moment, and the values are for another.", "No state is clearly lower than this one, of those found from nine collinear starts. The list's distances and energies, per Pd, are from rougher runs with fewer k-points, on the structure relaxed from parallel spins. With the full k-points, and relaxed only where that promised a gain, the best other state lies 0.2 meV per Pd lower. That is so slight that parallel spins are shown by convention. The gap depends on the order: in r²SCAN and on the same k-points, another state, with opposed spins and no net moment, has a gap that is 0.10 eV wider. The list leaves out further states, from +0.1 up.", "Without a U, the gap in r²SCAN of a compound with moments on an open d shell can be several times too narrow."]}}